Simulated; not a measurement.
{"formula": "ZnMnAsO6", "space_group": "P-31c", "property": "lattice thermal conductivity", "of": {"temperature_K": 300}, "method": {"name": "the phonons' Boltzmann equation with three-phonon, four-phonon and isotope scattering but none by electrons or spins, and wave-like tunnelling between branches, on forces from r²SCAN+U", "program": "The DFT code, phono3py 4.13 and FourPhonon 1.3, with our own scripts for the force constants", "known_error": "In our test on six metals, against the lattice's part in published calculations that have the electrons' scattering, three came within 15% and three were about 2 to 4 times too high, and four carbides and nitrides that we checked for their high values were 4 to 9 times too high."}, "notes": ["The crystal is taken as perfectly ordered, and any mixing of its elements on one kind of site, as in a solid solution, would usually lower the conductivity, and greatly if their masses differ widely.", "The conductivity is a mean over directions, for the perfect lattice as it is at 0 K, whether or not that survives to this temperature.", "The force constants were fitted to the forces in 78 randomly displaced supercells, without the long-range forces of Born charges, which need a gap.", "The forces are those of the ferromagnetic state that was calculated, at 0 K. Heat that the spins carry is left out, and so is their scattering of phonons. That scattering would lower the lattice's part, above all where the spins are disordered.", "The strongest bonds set the cubic forces' share, which says little of a loosely held atom.", "The carriers' medians are weighted by the heat that each mode carries, and that of the free path needn't be the product of the other two. These medians follow whichever modes still carry the heat, so more scattering can raise them.", "Branches are counted from the lowest at each wavevector.", "The phonons' mesh has 405 wavevectors, and a listed mode's share of the heat is that of all its equivalent wavevectors together. The modes nearest Γ also stand for the longer waves that the mesh misses, so their shares, and those of the lowest frequencies, depend on the mesh.", "Tunnelling between branches is in the conductivity, and is left out of the shares of the heat and of the medians.", "The heat capacity and the diffusivity too are the vibrations' alone.", "The supercells' electrons are smeared by 0.2 eV, which weakens any anomaly that comes from the Fermi surface.", "Wavevectors q are in the reciprocal axes of the conventional cell.", "The remaining notes are on the crystal's structure and ground state.", "r²SCAN+U can choose the wrong magnetic order, or give one to a crystal that really has none."], "caution": "Some of these results are doubtful; see the notes after them.", "values": {"conductivity_W_per_m_K": 5.5, "conductivity_by_axis_W_per_m_K": {"a": 6.1, "b": 6.1, "c": 4.1}, "isotopically_pure_conductivity_W_per_m_K": 5.5, "conductivity_in_100_nm_grains_W_per_m_K": 4.2, "conductivity_by_axis_within_one_100_nm_grain_W_per_m_K": {"a": 4.7, "b": 4.7, "c": 3.1}, "frequency_below_which_heat_is_carried_in_100_nm_grains_cm-1": {"50%": 97, "90%": 275}, "percent_of_heat_by_the_lowest_three_branches_in_100_nm_grains": 55, "lattice_thermal_diffusivity_mm2_per_s": 1.8, "isochoric_heat_capacity_MJ_per_m3_K": 3.07, "heat_carriers": {"median_free_path_nm": 19, "median_speed_km_per_s": 3.3, "median_lifetime_ps": 5.0, "percent_of_heat_capacity_that_carries_half_the_heat": 1.1}, "frequency_below_which_heat_is_carried_cm-1": {"50%": 80, "90%": 210}, "percent_of_heat_by_frequency_cm-1": {"0 to 50": 19, "50 to 100": 42, "100 to 150": 20, "150 to 200": 6, "200 to 250": 3, "250 to 300": 2, "300 to 350": 2, "over 350": 5}, "percent_of_heat_by_branch": {"1": 12, "2": 28, "3": 24, "4": 9, "5": 7, "6": 1, "7 to 54": 20}, "modes_that_carry_the_most_heat": [{"branch": 3, "at": "q = (1/9, 0, 0)", "equivalent_wavevectors": 6, "frequency_cm-1": 67, "speed_km_per_s": 7.1, "lifetime_ps": 14, "percent_of_heat": 8.9}, {"branch": 2, "at": "q = (1/9, 0, 0)", "equivalent_wavevectors": 6, "frequency_cm-1": 36, "speed_km_per_s": 4.0, "lifetime_ps": 33, "percent_of_heat": 6.6}, {"branch": 3, "at": "q = (0, 0, 1/5)", "equivalent_wavevectors": 2, "frequency_cm-1": 46, "speed_km_per_s": 5.8, "lifetime_ps": 36, "percent_of_heat": 4.7}, {"branch": 2, "at": "q = (1/9, 0, 1/5)", "equivalent_wavevectors": 12, "frequency_cm-1": 42, "speed_km_per_s": 3.5, "lifetime_ps": 17, "percent_of_heat": 4.4}, {"branch": 3, "at": "q = (1/9, 0, 1/5)", "equivalent_wavevectors": 12, "frequency_cm-1": 75, "speed_km_per_s": 5.7, "lifetime_ps": 4.9, "percent_of_heat": 3.3}, {"branch": 2, "at": "q = (1/9, 0, 2/5)", "equivalent_wavevectors": 12, "frequency_cm-1": 63, "speed_km_per_s": 3.2, "lifetime_ps": 16, "percent_of_heat": 2.9}, {"branch": 1, "at": "q = (1/9, 0, 1/5)", "equivalent_wavevectors": 12, "frequency_cm-1": 41, "speed_km_per_s": 3.9, "lifetime_ps": 6.6, "percent_of_heat": 2.1}, {"branch": 5, "at": "q = (1/9, 0, 2/5)", "equivalent_wavevectors": 12, "frequency_cm-1": 100, "speed_km_per_s": 5.0, "lifetime_ps": 5.1, "percent_of_heat": 2.1}], "heat_capacity_weighted_anharmonic_linewidth_percent_of_frequency": 2.2, "cubic_forces_at_classical_thermal_displacements_percent_of_harmonic": 16, "four_phonon_percent_of_heat_carrying_phonons_scattering": 9, "tunnelling_percent_of_conductivity": 7}, "structure": {"cell": {"a": 4.853, "c": 8.722}, "sites": [["Zn", "2b", 0, 0, 0], ["Mn", "2c", "1/3", "2/3", 0.25], ["As", "2d", "2/3", "1/3", 0.25], ["O", "12i", 0.0088, 0.3633, 0.6352]], "relaxed_in": "r²SCAN+U (U = 1.7 eV on Mn)", "starting_structure": "a calculated one from the Alexandria database"}, "ground_state": {"method": "r²SCAN+U", "program": "dft", "energy_above_hull_meV_per_atom": 101, "magnetic_order": "ferromagnetic"}, "notes_on_the_results": {"notes": ["In r²SCAN+U the crystal has no gap, or one of under 0.1 eV. Heat that electrons carry, which is most of a good metal's, is left out, and so is their scattering of phonons. In our test, InAs, InSb and black phosphorus, whose calculated gaps are under 0.1 eV, came within 13% of their measured conductivities. Cu, TiC and θ-TaN came within 15% of the lattice's part in published calculations that have that scattering, but W was 4 times as high. Al was about 2 to 3.5 times as high as published even without it. TiN, HfN, TaC and NbC, which were checked for their high values, were 4 to 9 times as high as published lattice parts.", "The conductivity would be 11% higher without four-phonon scattering, and unchanged in the relaxation-time approximation.", "Our own correction for the longest sound waves, which phono3py's mesh samples poorly, gives 13% of the conductivity.", "The grains' walls are taken to scatter every phonon. The conductivity in grains includes 0.40 W/(m K) of tunnelling, which was calculated again with the walls' scattering added to the modes' widths. The values by axis within one grain include tunnelling.", "Tunnelling isn't calculated again for the mean values without four-phonon scattering and with one isotope of each element, but is held at 0.40 W/(m K).", "By the fitted force constants, the lowest optical mode at Γ is 76 cm⁻¹, moving the atoms mostly perpendicular to c, with 41% of its kinetic energy on As, 34% on O and 25% on Mn; and the lowest mode of the waves that double the cell, at A, is 50 cm⁻¹, moving the atoms mostly perpendicular to c, with 32% of its kinetic energy on O, 32% on As, 21% on Mn and 15% on Zn. A mode can be low because its atoms are heavy, so these shares needn't show which atom is held most loosely.", "A separate calculation of its harmonic spectrum, by frozen waves, found no imaginary mode at its own wavevectors.", "The remaining notes are on the crystal's structure and ground state.", "The crystal comes out as a metal with its U, which suits insulators: a U favours moments, and an order of charges or orbitals that would open a gap can be missed."]}, "run_times": {"this_property": ["Drawing of randomly displaced supercells: 2 s on 4 vCPUs (AMD EPYC).", "r²SCAN+U single point, 82 runs (spin-polarised): from 33 s (54 atoms, 3×3×3 k-mesh) to 7.6 min (90 atoms, 48 k-points) on 16 vCPUs, summing to 1.9 h.", "phono3py and FourPhonon, phonon Boltzmann transport with three-phonon scattering and randomly sampled four-phonon processes, after a fit of force constants to given forces (18 atoms, 405 three-phonon q-points): 4.5 min on 16 vCPUs (Intel Xeon).", "Together these used 32 vCPU-hours."]}}